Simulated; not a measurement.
{"material": "amorphous AlNdO₃ on GaN", "family": "amorphous insulators on GaN and silicon carbide", "design": {"channel": "GaN", "host": "Al", "guest": "Nd", "share": 0.5, "nitrogen": 0}, "what": "band alignment of amorphous AlNdO₃ on GaN(0001)", "method": "The line-up is the mean of 10 stacks in r²SCAN, and the insulator's edges are the median of 6 vibrating cells in dielectric-dependent PBE0. All were quenched with the learned potential PET-MAD. The channel's edges are HSE06's, with spin–orbit coupling. The code is our DFT code, but for the channel's lattice and spin–orbit shift and the permittivity, which are VASP's. The interfaces are abrupt, with no interlayer. A stack has a gap if r²SCAN gives it over 0.3 eV at its one k-point. The others are averaged in, and the barriers are unsound if they are the majority. The optical permittivity is from r²SCAN in VASP.", "check_against_measurements": {"summary": "Barriers for holes were compared with 18 photoemission values from three groups, mostly of simple oxides on GaN. A change of insulator within one group's values was 0.63 eV off, against 1.03 eV for predicting no change, but among the metal oxides alone it was hardly better than predicting no change. Barriers for electrons failed the same check (1.6 eV off, no better than no change), and oxynitrides, the interface's own dipole and the other properties are unchecked.", "properties": {"barrier for holes": {"bar": "missed, with an error in a change of 0.63 eV, where 0.5 was allowed and predicting no change gives 1.03", "least_change_taken_as_resolved": "0.65 eV"}}, "failed": {"barrier for electrons": "an error in a change of 1.63 eV, against a bar of 0.50 and 1.60 for predicting no change"}}, "known_limit": "Against 12 measured cases on GaN and SiC, ten of this method's conduction edges were within about 0.8 eV, as often high as low. MgO's was about 3 eV too low, and that of an oxide of Al and Ti 1.5 eV too high. So a change in the barrier for electrons between insulators was no better than predicting none. Where our DFT code holds a lanthanide's 4f shell in the core, it uses pslibrary's PAW files with an added f projector. That projector was set by agreement with VASP, so a repeat in VASP isn't wholly independent.", "caveats": ["The learned potential treated Nd as La. DFT has Nd with its 4f shell in the core, so the edges leave out any 4f levels.", "By our own rule, a cell is partly crystallised if its cations' strongest Bragg peak is over half a perfect crystal's. Glassy ones have 0.15 to 0.4 of it, and some lie between.", "The hybrid's gaps of these glasses can miss those of real films by about 2 eV either way. Silica's is 9.9 eV against a measured 8.9 (Afanas'ev and Stesmans, 2000), and MgO's barriers on GaN are 2.3 eV for holes and 0.1 for electrons, against a measured 1.2 and 2.8 (Supardan and colleagues, 2019)."], "against_photoemission": "This very pair wasn't compared. In the check's Al₂O₃ on GaN, the insulator's conduction edge over the channel's valence edge is 0.13 eV above the median of 3 series of measurements (whose values span 0.8 eV), and the barrier for holes is within 0.1 eV of the median of 2 series of measurements (whose values span 0.8 eV). In the check's Al₀.₆₄Ti₀.₃₆O₁.₆₈ on GaN, the insulator's conduction edge over the channel's valence edge is 1.55 eV above one group's measured value, and the barrier for holes is 0.66 eV above one group's measured value. This design may miss by another amount.", "percent_of_stacks_with_a_gap": 100.0, "channel_gap_ev": 3.154, "values": {"electron_barrier_ev": 2.082, "hole_barrier_ev": 0.85, "insulator_gap_ev": 6.086, "density_g_cm3": 5.131, "optical_permittivity": 3.406}, "standard_errors_of_sampling": {"electron_barrier_ev": 0.137, "hole_barrier_ev": 0.125, "insulator_gap_ev": 0.098, "density_g_cm3": 0.031, "optical_permittivity": 0.013}, "partly_crystallised_but_counted_with_the_rest": {"stacks": "0 of 10", "cells_of_the_glass": "0 of 6"}, "definitions": "The barrier for holes is the channel's valence edge less the insulator's, and that for electrons is the insulator's conduction edge less the channel's. By our own rule, the glass's valence edge passes over one filled level for every 20 anions, which in oxides usually puts it 0.2 to 0.7 eV under the highest, and with nitrogen can put it further. Its conduction edge passes over up to as many empty levels that are spread over fewer than ten atoms.", "run_times": ["r²SCAN and HSE06 on the channel's crystal in our DFT code (4 atoms): 11 s on 16 vCPUs (Intel Xeon).", "melt, quench and vibrations of the glass with PET-MAD, 6 runs (105 atoms): 1,451 to 5,442 s each on 4 vCPUs (AMD EPYC, Intel Xeon).", "r²SCAN relaxation of the glass in our DFT code, 6 runs (105 atoms): 212 to 627 s each on 16 vCPUs (AMD EPYC, Intel Xeon).", "levels of the glass in our DFT code, once with HSE06 and twice with dielectric-dependent PBE0, 6 runs (105 atoms): 181 to 451 s each on 16 vCPUs (AMD EPYC).", "melt and quench of the insulator on the channel with PET-MAD, 10 runs (287 atoms): 630 to 2,578 s each on 16 vCPUs (AMD EPYC, Intel Xeon).", "r²SCAN relaxation of the stack in our DFT code, 10 runs (377 atoms): 400 to 928 s each on 16 vCPUs (AMD EPYC, Intel Xeon)."]}